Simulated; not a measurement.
{"formula": "Rb5AsS4Cl2", "space_group": "Amm2", "property": "relaxed structure and formation energy", "method": {"name": "r²SCAN+rVV10", "program": "dft"}, "notes": ["A learned potential took the relaxation's first steps, and DFT finished it. No distortion of lower symmetry was looked for, except any that an order of spins or orbitals brings, so the crystal may be unstable against one.", "The hull is built from a list of measured and predicted phases of these elements, in the same method. Most of those were relaxed by a learned potential and then loosely by DFT, which in a few left the potential's cell as it was.", "A label such as Rb1 counts that element's sites, in the structure's order.", "Our list of phases has no other structure of this formula, so none was compared.", "The gap in r²SCAN+rVV10 is typically 20 to 30% too narrow, by our tests."], "values": {"formation_energy_eV_per_atom": -1.407, "energy_above_hull_meV_per_atom": 67, "cohesive_energy_eV_per_atom": 3.25, "band_gap_eV": 2.53, "gap_is_direct": true, "least_direct_gap_eV": 2.53, "density_g_per_cm3": 2.86, "volume_Å3_per_atom": 33.99, "magnetic_order": "none", "dimensions_of_bonding": 3, "is_polar": true, "nearest_neighbours_Å": {"As–S": 2.17, "Rb–S": 3.21, "Rb–Cl": 3.25}, "neighbours": {"Rb1": "4 Cl (2 at 3.25 and 2 at 3.38 Å) and 2 S at 3.26 Å", "Rb2": "4 S at 3.21 to 3.54 Å and 2 Cl at 3.25 and 3.29 Å", "As": "4 S (2 at 2.17 and 2 at 2.18 Å) [AsS₄ tetrahedron]", "S1": "1 As at 2.18 Å and 5 Rb (1 at 3.26, 2 at 3.53 and 2 at 3.54 Å)", "S2": "1 As at 2.17 Å and 4 Rb (2 at 3.21 and 2 at 3.34 Å)", "Cl": "6 Rb (3 at 3.25, 2 at 3.29 and 1 at 3.38 Å)"}, "lowest_mixture_of_other_formulas": [{"formula": "Rb3AsS4", "space_group": "Pnma", "share_of_atoms": 0.667, "formation_energy_eV_per_atom": -1.069, "structure_is_from": "Alexandria"}, {"formula": "RbCl", "space_group": "Pm-3m", "share_of_atoms": 0.333, "formation_energy_eV_per_atom": -2.282, "structure_is_from": "the Materials Project"}], "energy_above_that_mixture_meV_per_atom": 67}, "structure": {"cell": {"a": 9.797, "b": 10.742, "c": 7.751}, "sites": [["Rb", "2a", 0, 0, 0], ["Rb", "8f", 0.2604, 0.1902, 0.4889], ["As", "2b", 0.5, 0, 0.9613], ["S", "4c", 0.3182, 0, 0.1237], ["S", "4e", 0.5, 0.1616, 0.7937], ["Cl", "4d", 0, 0.2381, 0.7409]], "relaxed_in": "r²SCAN+rVV10", "before_relaxation": {"source": "a calculated one from the Alexandria database", "space_group": "Amm2", "cell": {"a": 9.855, "b": 11.327, "c": 7.947}, "sites": [["Rb", "2a", 0, 0, 0], ["Rb", "8f", 0.2624, 0.196, 0.4942], ["As", "2b", 0.5, 0, 0.9705], ["S", "4c", 0.3181, 0, 0.1317], ["S", "4e", 0.5, 0.1547, 0.8039], ["Cl", "4d", 0, 0.2327, 0.7469]]}}, "notes_on_the_results": {"notes": ["The formation energy is relative to bcc Rb, grey As, orthorhombic S₈ and Cl₂ molecules.", "The RbCl in the mixture lies 5 meV per atom below its usual form, which is in space group Fm-3m (COD 9009736).", "No moments survive from a start with parallel spins.", "The band gap is direct, at the zone-boundary point k = (0, 1, 0). Here k is in the reciprocal axes of the conventional cell."], "on_the_method": {"known_error": "On compounds with a large volume per atom in our tests, it missed measured formation enthalpies by 0.06 eV per atom and volumes by 1.7% on average. Its competing phases and elements may have used any of our builds. Put on one zero, their energies agreed within 0.13 meV per atom in nine of ten, but about one magnetic run in fifty ended in another state."}}, "run_times": {"relaxation_and_ground_state": ["The learned potential PET-MAD, first guess at the structure, which DFT may not use (12 atoms): 18 s on 4 vCPUs (AMD EPYC).", "r²SCAN+rVV10 single point, 2 runs (12 atoms): 26 s (96 k-points) and 27 s (24 k-points, spin-polarised) on 4 vCPUs (Intel Xeon).", "r²SCAN+rVV10 relaxation (12 atoms, 24 k-points, 7 steps): 34 s on 4 vCPUs (Intel Xeon).", "r²SCAN+rVV10 single point with band energies (12 atoms, 32 k-points, bands at 54 k-points): 18 s on 16 vCPUs (Intel Xeon).", "r²SCAN+rVV10 single point with band energies (12 atoms, 32 k-points, bands at 4 k-points): 20 s on 4 vCPUs (Intel Xeon).", "Together these used 13 vCPU-minutes."]}}